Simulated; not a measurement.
{"formula": "ZnC2O4N4H6", "space_group": "Pc", "property": "electric field gradients and quadrupole couplings", "method": {"name": "r²SCAN+rVV10", "program": "dft", "known_error": "In our tests on 74 crystals, 83 quadrupole couplings of various elements lay typically 10% from the measured ones, and within 25% four times in five, though small ones can be far off."}, "notes": ["The gradients are for atoms at rest. Vzz is the tensor's principal value of largest size. A coupling is the size of eQVzz/h, for the isotope's tabulated quadrupole moment Q (Stone, IAEA, INDC(NDS)-0833, 2021). A site's number counts its element's sites in the structure's order.", "Our tests had no ²H, and no ¹⁴N in a molecule. Where water or a CH₃, NH₃ or NH₄ group turns, a measured coupling is an average, and can be far smaller.", "The remaining notes are on the crystal's structure and ground state.", "The gap in r²SCAN+rVV10 is typically 20 to 30% too narrow, by our tests."], "caution": "Some of these results are doubtful; see the notes after them.", "structure": {"cell": {"a": 6.518, "b": 5.007, "c": 8.949, "beta": 108.02}, "sites": [["Zn", "2a", -0.0094, 0.2176, 0.005], ["C", "2a", 0.1756, 0.1063, 0.325], ["C", "2a", 0.6937, 0.39, 0.7241], ["O", "2a", 0.0279, 0.0092, 0.2106], ["O", "2a", 0.236, 0.0008, 0.4616], ["O", "2a", 0.603, 0.4956, 0.0956], ["O", "2a", 0.8584, 0.4817, 0.8302], ["N", "2a", 0.1935, 0.4741, 0.1624], ["N", "2a", 0.2816, 0.3298, 0.3028], ["N", "2a", 0.6017, 0.1583, 0.7565], ["N", "2a", 0.713, 0.01, 0.8905], ["H", "2a", 0.1211, 0.3549, 0.6843], ["H", "2a", 0.3175, 0.4777, 0.6198], ["H", "2a", 0.3854, 0.4229, 0.398], ["H", "2a", 0.4932, 0.0611, 0.6664], ["H", "2a", 0.6165, 0.0125, 0.4599], ["H", "2a", 0.7542, 0.1749, 0.3588]], "relaxed_in": "r²SCAN+rVV10", "starting_structure": "a measured one from the Crystallography Open Database"}, "values": {"sites": {"Zn": {"Vzz_1e21_V_per_m2": 7.85, "asymmetry": 0.74, "isotope": "67Zn", "quadrupole_coupling_size_MHz": 23.2, "highest_NQR_line_MHz": 6.4}, "C1": {"Vzz_1e21_V_per_m2": 2.82, "asymmetry": 0.07}, "C2": {"Vzz_1e21_V_per_m2": 2.81, "asymmetry": 0.33}, "O1": {"Vzz_1e21_V_per_m2": 11.2, "asymmetry": 0.69, "isotope": "17O", "quadrupole_coupling_size_MHz": 6.94, "highest_NQR_line_MHz": 1.93}, "O2": {"Vzz_1e21_V_per_m2": 11.8, "asymmetry": 0.69, "isotope": "17O", "quadrupole_coupling_size_MHz": 7.29, "highest_NQR_line_MHz": 2.03}, "O3": {"Vzz_1e21_V_per_m2": -11.7, "asymmetry": 0.92, "isotope": "17O", "quadrupole_coupling_size_MHz": 7.26, "highest_NQR_line_MHz": 1.95}, "O4": {"Vzz_1e21_V_per_m2": 11.6, "asymmetry": 0.64, "isotope": "17O", "quadrupole_coupling_size_MHz": 7.16, "highest_NQR_line_MHz": 2.01}, "N1": {"Vzz_1e21_V_per_m2": 9.44, "asymmetry": 0.92, "Vzz_axis": "towards a neighbouring N", "isotope": "14N", "quadrupole_coupling_size_MHz": 4.66, "highest_NQR_line_MHz": 4.57}, "N2": {"Vzz_1e21_V_per_m2": -11.9, "asymmetry": 0.6, "Vzz_axis": "at 82° to the line to its nearest atom, an H", "isotope": "14N", "quadrupole_coupling_size_MHz": 5.86, "highest_NQR_line_MHz": 5.27}, "N3": {"Vzz_1e21_V_per_m2": -12.3, "asymmetry": 0.57, "Vzz_axis": "at 81° to the line to its nearest atom, an H", "isotope": "14N", "quadrupole_coupling_size_MHz": 6.06, "highest_NQR_line_MHz": 5.41}, "N4": {"Vzz_1e21_V_per_m2": -9.21, "asymmetry": 0.96, "Vzz_axis": "at 69° to the line to its nearest atom, an H", "isotope": "14N", "quadrupole_coupling_size_MHz": 4.55, "highest_NQR_line_MHz": 4.51}, "H1": {"Vzz_1e21_V_per_m2": 3.01, "asymmetry": 0.14, "isotope": "2H", "quadrupole_coupling_size_MHz": 0.208, "highest_NQR_line_MHz": 0.163}, "H2": {"Vzz_1e21_V_per_m2": 3.06, "asymmetry": 0.13, "isotope": "2H", "quadrupole_coupling_size_MHz": 0.211, "highest_NQR_line_MHz": 0.166}, "H3": {"Vzz_1e21_V_per_m2": 3.06, "asymmetry": 0.22, "isotope": "2H", "quadrupole_coupling_size_MHz": 0.212, "highest_NQR_line_MHz": 0.17}, "H4": {"Vzz_1e21_V_per_m2": 3.3, "asymmetry": 0.21, "isotope": "2H", "quadrupole_coupling_size_MHz": 0.228, "highest_NQR_line_MHz": 0.183}, "H5": {"Vzz_1e21_V_per_m2": 3.44, "asymmetry": 0.14, "isotope": "2H", "quadrupole_coupling_size_MHz": 0.238, "highest_NQR_line_MHz": 0.186}, "H6": {"Vzz_1e21_V_per_m2": 2.91, "asymmetry": 0.14, "isotope": "2H", "quadrupole_coupling_size_MHz": 0.201, "highest_NQR_line_MHz": 0.158}}}, "ground_state": {"method": "r²SCAN+rVV10", "program": "dft", "energy_above_hull_meV_per_atom": 122, "magnetic_order": "none"}, "notes_on_the_results": {"notes": ["By Löwdin's projections, N1's p orbital along the axis of Vzz holds 1.06 electrons, and the two across it 1.55 each on average; N2's p orbital along the axis of Vzz holds 1.70 electrons, and the two across it 1.16 each on average; N3's p orbital along the axis of Vzz holds 1.72 electrons, and the two across it 1.16 each on average. These counts move charge from anions to cations, so they compare only between sites with like neighbours, and to about 0.03 electron. In our tests such counts followed large changes of a gradient, but not always those of about 10%.", "Where the asymmetry is near 1, Vzz's sign and axis say little.", "The remaining notes are on the crystal's structure and ground state.", "Its volume ends 6% smaller than in the measured structure from which it began. The calculation leaves out thermal and zero-point expansion."]}, "run_times": {"this_property": ["r²SCAN+rVV10 single point with electric field gradients (34 atoms, 150 k-points): 18 s on 16 vCPUs (AMD EPYC).", "r²SCAN+rVV10 single point (34 atoms, 150 k-points): 25 s on 16 vCPUs (AMD EPYC).", "Together these used 11 vCPU-minutes."]}}